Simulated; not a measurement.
{"formula": "C7H8Cl2O4", "space_group": "C2", "property": "effective masses", "method": {"name": "r²SCAN+rVV10 without spin–orbit coupling or phonons, as the bare bands' conductivity masses, averaged over each edge's carriers at 300 K", "program": "The DFT code and BoltzTraP2 26.3.1"}, "notes": ["A carrier's mass is the harmonic mean over directions.", "The distance to the next band is the least at one k-point, among the states within 0.1 eV of the edge.", "A density-of-states mass gives the effective density of states at 300 K, and can lie under the conductivity mass where a band isn't parabolic.", "Values are capped at 50 mₑ. A heavier mass is only rough, and the interpolation's noise can make it far too light.", "Coordinates of k are in the reciprocal axes of the conventional cell.", "The remaining notes are on the crystal's structure and ground state.", "In a crystal of molecules, the gap in r²SCAN+rVV10 was typically 35 to 45% narrower than by G₀W₀ in our tests."], "structure": {"cell": {"a": 14.15, "b": 8.874, "c": 9.613, "beta": 130.43}, "sites": [["C", "2a", 0, 0, 0], ["C", "2b", 0, 0.303, 0.5], ["C", "4c", 0.005, 0.0556, 0.4243], ["C", "4c", 0.0152, 0.7522, 0.093], ["C", "4c", 0.0966, 0.7045, 0.9269], ["C", "4c", 0.1038, 0.0937, 0.0395], ["C", "4c", 0.1146, 0.3975, 0.5844], ["C", "4c", 0.1351, 0.0074, 0.5053], ["H", "4c", 0.0603, 0.9787, 0.6883], ["H", "4c", 0.0668, 0.172, 0.9272], ["H", "4c", 0.0906, 0.6749, 0.1921], ["H", "4c", 0.1027, 0.4627, 0.4778], ["H", "4c", 0.1279, 0.475, 0.6838], ["H", "4c", 0.1469, 0.1585, 0.164], ["H", "4c", 0.1735, 0.0229, 0.0566], ["H", "4c", 0.1965, 0.3269, 0.6511], ["O", "4c", 0.0228, 0.204, 0.638], ["O", "4c", 0.0515, 0.9003, 0.1535], ["O", "4c", 0.1529, 0.7778, 0.8997], ["O", "4c", 0.2167, 0.0835, 0.5404], ["Cl", "4c", 0.1341, 0.51, 0.9928], ["Cl", "4c", 0.1544, 0.8089, 0.5506]], "relaxed_in": "r²SCAN+rVV10", "starting_structure": "a measured one from the Crystallography Open Database"}, "values": {"electron_mass_mₑ": 8.7, "electron_masses_by_direction_mₑ": {"at 18° from the normal to the bc plane": 4.4, "along b": 13, "at 18° from c": 26}, "electron_density_of_states_mass_mₑ": 7.5, "effective_density_of_conduction_states_at_300_K_per_cm3": 5.1e+20, "conduction_bottom_at": "Γ", "distance_to_the_next_conduction_band_eV": 0.04, "hole_mass_mₑ": 17, "hole_masses_by_direction_mₑ": {"along b": 8.2, "at 2° from the normal to the bc plane": 20, "at 2° from c": "over 50"}, "hole_density_of_states_mass_mₑ": 14, "effective_density_of_valence_states_at_300_K_per_cm3": 1.3e+21, "valence_top_at": "zone-boundary point k = (1, 0, 0)", "distance_to_the_next_valence_band_eV": 0.07}, "ground_state": {"method": "r²SCAN+rVV10", "program": "dft", "energy_above_hull_meV_per_atom": 270, "magnetic_order": "none"}, "notes_on_the_results": {"notes": ["Holes, whose edge lies at the zone-boundary point k = (1, 0, 0): 8.23 mₑ along b, 20.0 at 2° from the normal to the bc plane and 200 at 2° from c, with a harmonic mean of 17.0. Their density-of-states mass, with all bands and valleys, is 14.1 mₑ. At the edge's own wavevector, the next band lies 0.10 eV lower. Among the states within 0.1 eV of the edge, that vertical distance falls to about 0.07 eV."], "on_the_method": {"known_error": "We have no test on crystals of molecules or on bands as narrow as its electrons' and holes', whose masses depend strongly on the functional, and whose real carriers often hop as small polarons."}}, "run_times": {"this_property": ["r²SCAN+rVV10 single point with band energies, 4 runs (42 atoms, 24 k-points): from 18 s (bands at 39 k-points) to 58 s (bands at 320 k-points) on 16 vCPUs (AMD EPYC), summing to 2.9 min.", "BoltzTraP2, band interpolation and Boltzmann transport (42 atoms, 7 bands, 271 irreducible k-points): 4 s on 4 vCPUs (AMD EPYC).", "Together these used 46 vCPU-minutes."]}}